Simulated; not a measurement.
{"formula": "Fe2NiSi", "space_group": "F-43m", "property": "orbital make-up of the electronic states", "method": {"name": "r²SCAN, with Löwdin's projections of the states", "program": "our DFT code", "known_error": "In our tests on 61 crystals, our DFT code and VASP agreed within 0.05 eV on a centre and 1 point on a share nine times in ten, but another choice of orbitals often changes a share by 10 to 60% of itself, and typically moves a centre by 0.1 eV, or by 0.3 for an early metal's d and 0.7 for a metal's p."}, "notes": ["Our DFT code projects the states on free atoms' orbitals, made orthogonal by Löwdin's method, and our own script averages over energy, so counts and shares are approximate.", "A shell's centre is the mean energy of the middle 80% of its filled states, over all its element's atoms, and its marks are the means around their 10% and 90% points. Its count includes its share of the bonds, so a formally empty shell has one too.", "Energies are from the Fermi level, and states are counted down to −12 eV, or −17 for Si 3p. A shell may have gaps between its marks, so its centre is a mean and needn't be a level. Weight in a distant band can pull a mark far out, and the centre too.", "Densities of states are of both spins, and are converged to about 5%, except beside narrow peaks and in dips. Those at the Fermi level are averaged over about 0.1 eV, so beside a steep edge they take in its tail.", "The rest of the states lies in shells that aren't named, such as most elements' outer s, or in no orbital, as between the atoms. Most metals' empty p shells aren't projected on, so their neighbours' counts and shares take in part of that weight.", "The remaining notes are on the crystal's structure and ground state.", "r²SCAN puts the magnetic metals Cr, Fe and Co too low in energy beside many of their compounds, so one that has been made can seem unstable, most of all where that element is among its competing phases.", "r²SCAN can give a metal moments that are too large, or that the real one lacks, and can choose the wrong order."], "values": {"filled_shells": {"Fe 3d": {"electrons_per_atom": 6.8, "centre_eV": -2.91, "lower_mark_eV": -5.3, "upper_mark_eV": -1.1}, "Ni 3d": {"electrons_per_atom": 8.9, "centre_eV": -2.95, "lower_mark_eV": -4.9, "upper_mark_eV": -1.3}, "Si 3p": {"electrons_per_atom": 3.3, "centre_eV": -5.0, "lower_mark_eV": -7.3, "upper_mark_eV": -1.7}}, "states_at_the_fermi_level_per_eV_per_atom": 0.43, "mean_states_per_eV_per_atom_in_ranges_from_the_fermi_level": {"−1.5 to 0 eV": 0.78, "−0.3 to 0 eV": 0.43, "0 to 0.3 eV": 0.44, "0 to 1.5 eV": 0.66}, "shares_at_the_fermi_level_percent": {"Fe 3d": 44, "Ni 3d": 31, "Si 3p": 13, "the rest": 11}, "states_at_the_fermi_level_per_eV_per_atom_of_its_element": {"Fe 3d": 0.38, "Ni 3d": 0.54, "Si 3p": 0.23}}, "structure": {"cell": {"a": 5.624}, "sites": [["Fe", "4a", 0, 0, 0], ["Fe", "4c", 0.25, 0.25, 0.25], ["Ni", "4b", 0.5, 0.5, 0.5], ["Si", "4d", 0.75, 0.75, 0.75]], "relaxed_in": "r²SCAN", "starting_structure": "a calculated one from the Materials Cloud three-dimensional crystals database, as copied in the data set Massive Atomic Diversity"}, "ground_state": {"method": "r²SCAN", "program": "our DFT code", "energy_above_hull_meV_per_atom": 13, "magnetic_order": "ferromagnetic"}, "notes_on_the_results": {"notes": ["Within 1.5 eV of the Fermi level the density of states, per eV and atom and averaged over about 0.1 eV, is highest (1.72) at −1.30 eV. It stays above half of that from −1.53 to −0.83 eV. Within 1.5 eV of the Fermi level it is lowest (0.21) at −0.40 eV."]}, "run_times": {"this_property": ["Our DFT code, r²SCAN single point with density of states (4 atoms, 11×11×11 k-mesh, 20×20×20 k-mesh for the density of states, spin-polarised): 33 s on 4 vCPUs (AMD EPYC)."]}}